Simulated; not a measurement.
{"material": "amorphous Hf₆₅Zr₁₉Y₁₁Ti₅ oxide", "family": "amorphous high-κ oxides", "design": {"base": "Hf", "second": "Zr", "second_percent": 19, "third": "Y", "third_percent": 11, "fourth": "Ti", "fourth_percent": 5, "nitrogen": 0}, "nominal_atomic_percent": {"Hf": 22.07, "O": 66.04, "Ti": 1.7, "Y": 3.74, "Zr": 6.45}, "method": "One cell of this glass, which learned potentials quenched from the melt and DFT then relaxed. One cell's values scatter about the glass's. Springs kept the hot anions from pairing. So fast a quench leaves more disorder than a real glass has, and the composition may really crystallise or unmix. VASP then calculated the cells in r²SCAN+rVV10 at one k-point, without spin. A cell counts as relaxed if no force is over 0.15 eV/Å. A learned potential proposes how the ions follow a strain or a field, and directions in which it slides are pinned. That can leave one cell's modulus a fifth too high. The moduli are Voigt's averages, an upper bound. Neighbours are counted within 1.32 times the cation's usual distance to its three nearest anions, and their means are over the cations. The mean bond length averages each kind of bond's median. The formation energy is from the elements' crystals and molecules, whose runs had their own cutoff and k-meshes, with no correction. The electrons' responses are plain r²SCAN's. The spectrum is of independent electrons on a finer mesh, with the empty bands raised by HSE06's shift. Tauc's line is fitted where α is 30,000 to 200,000 per cm, and no gap is given where it ends well below the cells' lowest transitions. The index is at 633 nm, from ε∞ in a finite field, with that spectrum's dispersion.", "check_against_measurements": {"summary": "Against measurements on dense films and bulk glasses of oxides and oxynitrides, this method's mean error, and its root-mean-square error in a change, were: density 1% low and 5% (45 cases); Young's modulus 18% low and 21% (29 cases); index 1% high and 3% (34 cases); dielectric constant κ 3% low and 37% (76 cases); Tauc gap 13% low and 23% (31 cases, and 1 with no value). Over amorphous materials of all sorts, they were 1% high and 2% for 50 bond lengths, and 1% high and 13% for 53 coordination numbers. No formation energy or thermal conductivity was compared.", "properties": {"density": {"bar": "met", "least_change_taken_as_resolved": "12%"}, "Young's modulus": {"bar": "missed, with an error in a change of 21% (23% among films), against a bar of 11% and 64% for predicting no change", "least_change_taken_as_resolved": "26%"}, "refractive index": {"bar": "missed, with an error in a change of 4.1% among films, against a bar of 3.5% and 19% for predicting no change", "least_change_taken_as_resolved": "7%"}, "dielectric constant κ": {"bar": "missed, with an error in a change of 37% (45% among films), against a bar of 15% and 90% for predicting no change", "least_change_taken_as_resolved": "57%"}, "Tauc gap": {"bar": "missed, with an error in a change of 23%, against a bar of 9% and 39% for predicting no change", "least_change_taken_as_resolved": "26%"}, "mean bond length": {"bar": "missed, with an error in a change of 2.7% among films, against a bar of 2% and 22% for predicting no change", "least_change_taken_as_resolved": "4%"}, "mean coordination number": {"bar": "missed, with an error in a change of 13% (15% among films), against a bar of 10% and 69% for predicting no change", "least_change_taken_as_resolved": "17%"}}}, "atoms_in_the_cell": {"Hf": 22, "O": 65, "Ti": 2, "Y": 2, "Zr": 7}, "density_g_per_cm3": 8.19, "youngs_modulus_gpa": 139.53, "mean_coordination": 6.606, "mean_bond_length_angstrom": 2.132, "formation_energy_ev_per_atom": -3.677, "bulk_modulus_gpa": 127.098, "shear_modulus_gpa": 52.971, "failures": [], "structure_from_the_learned_potential": {"cubic_cell_side_angstrom": 10.644, "positions_angstrom": {"Hf": [[0.591, 5.31, 5.317], [1.514, 3.024, 7.888], [0.624, 2.062, 2.733], [5.801, 8.643, 9.511], [5.461, 5.403, 7.718], [9.846, 7.021, 2.941], [7.45, 3.433, 9.059], [10.584, 5.165, 10.428], [9.309, 8.454, 9.834], [4.035, 9.005, 6.569], [4.469, 1.382, 8.408], [1.723, 9.83, 4.472], [9.393, 2.144, 6.002], [3.768, 8.557, 1.295], [6.312, 2.76, 5.929], [6.637, 7.827, 2.742], [6.374, 0.706, 0.481], [7.419, 5.312, 4.486], [9.893, 1.759, 10.35], [0.788, 9.79, 1.238], [10.433, 8.535, 6.7], [4.968, 3.023, 2.486]], "O": [[9.519, 2.572, 1.616], [1.612, 1.299, 4.487], [5.565, 0.798, 6.475], [2.501, 1.764, 9.291], [0.178, 1.535, 8.345], [8.457, 8.624, 2.95], [0.285, 3.398, 6.283], [2.744, 8.154, 5.203], [3.917, 7.639, 10.017], [7.55, 9.151, 10.413], [2.908, 2.079, 2.28], [7.425, 4.797, 7.699], [4.109, 6.939, 6.98], [0.63, 6.72, 6.725], [3.696, 10.365, 5.062], [5.553, 3.062, 7.917], [9.212, 0.058, 5.996], [3.094, 2.314, 6.863], [6.015, 6.803, 4.337], [6.084, 0.174, 8.944], [6.108, 6.738, 9.046], [1.0, 1.209, 0.842], [4.669, 1.814, 10.444], [7.993, 1.48, 10.034], [6.733, 2.633, 1.323], [10.48, 8.701, 4.635], [9.447, 3.61, 9.629], [0.671, 8.464, 8.672], [3.878, 4.077, 0.986], [5.841, 7.348, 0.999], [9.369, 6.005, 4.767], [3.652, 4.387, 3.508], [5.249, 0.997, 2.34], [1.132, 3.795, 3.676], [1.718, 6.179, 0.159], [5.047, 9.807, 0.405], [1.332, 3.619, 0.74], [7.829, 1.865, 7.296], [10.259, 8.19, 1.147], [2.266, 9.232, 2.564], [3.448, 10.106, 8.129], [7.869, 0.479, 2.181], [10.456, 5.482, 1.784], [3.91, 5.097, 8.97], [7.231, 1.42, 4.454], [2.495, 4.761, 5.884], [1.236, 6.378, 3.696], [6.321, 4.488, 10.231], [5.894, 8.851, 7.382], [8.173, 3.649, 5.486], [1.136, 4.728, 8.733], [8.756, 8.893, 7.83], [5.06, 9.072, 2.979], [4.738, 2.295, 4.513], [5.61, 4.728, 5.731], [6.995, 9.613, 4.99], [0.096, 10.604, 2.978], [1.214, 9.956, 6.658], [9.577, 1.895, 3.999], [10.283, 10.317, 10.12], [9.396, 6.515, 9.719], [6.689, 3.785, 3.409], [2.297, 9.622, 10.595], [3.588, 6.626, 2.064], [7.955, 6.167, 2.695]], "Ti": [[2.815, 2.452, 0.502], [7.946, 2.3, 2.666]], "Y": [[2.292, 6.612, 8.641], [3.835, 6.264, 4.709]], "Zr": [[2.031, 5.246, 2.046], [7.285, 10.352, 7.02], [8.809, 10.339, 3.97], [1.461, 10.373, 8.778], [2.806, 2.944, 4.869], [4.86, 5.753, 0.056], [5.438, 0.178, 4.155]]}}, "structure_relaxed_by_dft": {"cubic_cell_side_angstrom": 10.603, "positions_angstrom": {"Hf": [[0.591, 5.288, 5.296], [1.561, 3.079, 7.834], [0.622, 2.053, 2.737], [5.771, 8.597, 9.491], [5.413, 5.376, 7.667], [9.812, 6.999, 2.941], [7.411, 3.431, 9.026], [10.531, 5.167, 10.379], [9.259, 8.438, 9.817], [4.063, 8.98, 6.52], [4.458, 1.369, 8.37], [1.706, 9.786, 4.455], [9.394, 2.109, 6.038], [3.74, 8.527, 1.282], [6.298, 2.736, 5.891], [6.615, 7.766, 2.706], [6.392, 0.665, 0.491], [7.396, 5.29, 4.512], [9.874, 1.788, 10.301], [0.788, 9.759, 1.221], [10.355, 8.494, 6.678], [4.956, 3.008, 2.453]], "O": [[9.489, 2.54, 1.624], [1.593, 1.29, 4.492], [5.529, 0.779, 6.455], [2.48, 1.777, 9.229], [0.171, 1.585, 8.255], [8.417, 8.581, 2.935], [0.296, 3.407, 6.257], [2.743, 8.133, 5.18], [3.89, 7.621, 9.957], [7.513, 9.157, 10.432], [2.893, 2.065, 2.295], [7.391, 4.8, 7.654], [4.095, 6.913, 6.937], [0.655, 6.714, 6.694], [3.673, 10.339, 5.022], [5.537, 3.05, 7.891], [9.192, 0.029, 5.995], [3.123, 2.29, 6.823], [5.99, 6.783, 4.333], [6.071, 0.166, 8.912], [6.051, 6.689, 9.014], [1.022, 1.203, 0.84], [4.641, 1.798, 10.415], [7.974, 1.495, 9.99], [6.735, 2.606, 1.33], [10.424, 8.658, 4.609], [9.397, 3.623, 9.594], [0.623, 8.445, 8.64], [3.819, 4.048, 0.971], [5.818, 7.326, 0.956], [9.333, 6.006, 4.789], [3.642, 4.367, 3.483], [5.237, 0.991, 2.317], [1.127, 3.788, 3.665], [1.727, 6.17, 0.162], [5.013, 9.777, 0.402], [1.291, 3.588, 0.707], [7.796, 1.854, 7.281], [10.216, 8.156, 1.14], [2.251, 9.19, 2.551], [3.44, 10.056, 8.086], [7.839, 0.457, 2.182], [10.419, 5.466, 1.779], [3.855, 5.047, 8.908], [7.208, 1.406, 4.437], [2.496, 4.723, 5.899], [1.244, 6.363, 3.685], [6.277, 4.455, 10.229], [5.887, 8.793, 7.369], [8.166, 3.611, 5.471], [1.101, 4.759, 8.687], [8.683, 8.843, 7.822], [5.046, 9.021, 2.964], [4.738, 2.273, 4.471], [5.584, 4.691, 5.694], [6.97, 9.57, 4.983], [0.1, 10.557, 2.962], [1.193, 9.914, 6.625], [9.548, 1.867, 4.016], [10.238, 10.309, 10.075], [9.319, 6.503, 9.678], [6.667, 3.76, 3.418], [2.286, 9.58, 10.53], [3.602, 6.592, 2.047], [7.932, 6.12, 2.705]], "Ti": [[2.799, 2.419, 0.495], [7.922, 2.293, 2.691]], "Y": [[2.271, 6.629, 8.576], [3.814, 6.245, 4.669]], "Zr": [[2.017, 5.225, 2.025], [7.262, 10.305, 7.014], [8.784, 10.289, 3.963], [1.447, 10.349, 8.708], [2.816, 2.918, 4.837], [4.803, 5.728, 0.038], [5.417, 0.161, 4.12]]}}, "run_times": ["melt and quench on the learned potential PET-MAD-S 1.6 (with VASP's single points, to correct its pressure), 6 runs (98 to 100 atoms): 4,722 to 13,597 s each on 4 vCPUs (AMD EPYC, Intel Xeon).", "r²SCAN+rVV10 relaxation in VASP, 6 runs (98 to 100 atoms): 352 to 1,405 s each on 16 vCPUs (AMD EPYC).", "r²SCAN response to a field in VASP, 4 runs (100 atoms): 974 to 2,596 s each on 16 vCPUs (AMD EPYC, Intel Xeon).", "r²SCAN+rVV10 force constants in VASP, 4 runs (100 atoms): 719 to 922 s each on 16 vCPUs (Intel Xeon).", "r²SCAN+rVV10 elastic constants in VASP, 6 runs (98 to 100 atoms): 1,121 to 2,693 s each on 16 vCPUs (AMD EPYC, Intel Xeon).", "HSE06 levels in VASP, 4 runs (100 atoms): 194 to 354 s each on 16 vCPUs (AMD EPYC, Intel Xeon).", "r²SCAN optical spectrum in VASP, 4 runs (100 atoms): 554 to 1,175 s each on 16 vCPUs (AMD EPYC, Intel Xeon)."]}